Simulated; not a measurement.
{"formula": "Na2ThNpN4", "space_group": "P2/m", "property": "electric field gradients and quadrupole couplings", "method": {"name": "r²SCAN", "program": "dft", "known_error": "In our tests on 74 crystals, none a known magnet or with a U, 83 quadrupole couplings lay typically 10% from the measured ones, but small ones can be far off, and in four salts with nearly degenerate d orbitals Fe's Mössbauer splittings were mostly 1.6 to 3 times too large."}, "notes": ["The gradients are for atoms at rest. Vzz is the tensor's principal value of largest size. A coupling is the size of eQVzz/h, for the isotope's tabulated quadrupole moment Q (Stone, IAEA, INDC(NDS)-0833, 2021). A site's number counts its element's sites in the structure's order.", "Spin–orbit coupling is left out, which can move the gradients at and beside Th and Np. In our tests it moved some heavy elements' by next to nothing, and Bi's in Bi₂Se₃ by over half.", "We haven't compared a gradient at Th with measurement, so the known error doesn't cover it.", "The gradients are those of the magnetic state, whose order, uneven filling of the orbitals or slight distortion can give a site a gradient or an asymmetry that the structure's symmetry forbids. Where it makes a site's atoms differ, the largest is given. An NQR line leaves out the hyperfine field of that order, which would split it.", "The remaining notes are on the crystal's structure and ground state.", "A partly filled 5f shell has several states in r²SCAN, and a calculation can end in one that is up to 0.1 eV per atom above the lowest, with another gap and another ranking of the magnetic orders.", "The ground state's moments on neptunium are the spins alone, without the orbital moments that spin–orbit coupling brings. The real moments on neptunium, and their order, may be quite different, or they may vanish.", "r²SCAN puts the filled 5f levels of neptunium too high and the empty ones too low, so the real gap may be much wider than r²SCAN's.", "With spin–orbit coupling a gap in r²SCAN is usually too narrow, so it needn't be nearer the real one than the gap without.", "r²SCAN can choose the wrong magnetic order, or give one to a crystal that really has none."], "caution": "Some of these results are doubtful; see the notes after them.", "values": {"sites": {"Na1": {"Vzz_1e21_V_per_m2": 0.82, "asymmetry": 0.92, "Vzz_axis": "towards a neighbouring N", "isotope": "23Na", "quadrupole_coupling_size_MHz": 2.06, "highest_NQR_line_MHz": 1.17}, "Na2": {"Vzz_1e21_V_per_m2": -1.04, "asymmetry": 0.65, "Vzz_axis": "along a", "isotope": "23Na", "quadrupole_coupling_size_MHz": 2.63, "highest_NQR_line_MHz": 1.4}, "Th": {"Vzz_1e21_V_per_m2": 78.8, "asymmetry": 0.54, "isotope": "229Th", "quadrupole_coupling_size_MHz": 5923, "highest_NQR_line_MHz": 1689}, "Np": {"Vzz_1e21_V_per_m2": null}, "N1": {"Vzz_1e21_V_per_m2": 2.04, "asymmetry": 0.74, "isotope": "14N", "quadrupole_coupling_size_MHz": 1.01, "highest_NQR_line_MHz": 0.942}, "N2": {"Vzz_1e21_V_per_m2": -2.43, "asymmetry": 0.52, "isotope": "14N", "quadrupole_coupling_size_MHz": 1.2, "highest_NQR_line_MHz": 1.06}}}, "structure": {"cell": {"a": 5.996, "b": 3.593, "c": 6.169, "beta": 110.19}, "sites": [["Na", "1a", 0, 0, 0], ["Na", "1f", 0, 0.5, 0.5], ["Th", "1e", 0.5, 0.5, 0], ["Np", "1g", 0.5, 0, 0.5], ["N", "2m", 0.3185, 0, 0.7335], ["N", "2n", 0.3108, 0.5, 0.288]], "relaxed_in": "r²SCAN", "starting_structure": "a calculated one from the Alexandria database"}, "ground_state": {"method": "r²SCAN", "program": "dft", "energy_above_hull_meV_per_atom": 15, "magnetic_order": "antiferromagnetic"}, "notes_on_the_results": {"notes": ["In 10²¹ V/m², Vzz comes out as +67.9 (asymmetry 0.47) at Np. That isn't given as a value, since the f shell may be partly filled, and this calculation can't be relied on for which of its orbitals are filled.", "Where the asymmetry is near 1, Vzz's sign and axis say little."]}, "run_times": {"this_property": ["r²SCAN single point with electric field gradients (16 atoms, 160 k-points, spin-polarised): 20 s on 16 vCPUs (Intel Xeon)."]}}